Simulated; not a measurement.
{"material": "amorphous SiO₂/largely crystalline HfO₂ with an oxide layer of 75% Ti and 25% Pm", "family": "dipole layers between amorphous silica and largely crystalline hafnia", "design": {"dopant": "Ti", "codopant": "Pm", "share": 25}, "added_cations_1e14_per_cm2": {"Pm": 1.81, "Ti": 5.44}, "method": "Learned potentials made this structure. NEP89 quenched the two films, and PET-MAD relaxed them, and then, with every mass set to 25 u, melted the middle of the stack at 5000 K, held it at 3200 K for 4.5 ps, cooled it to 1400 K in 9 ps and then to 100 K, and relaxed it. r²SCAN in our DFT code at 500 eV (PAW, Γ point, dipole correction) then relaxed it for up to 12 steps, towards 0.12 eV/Å. Atoms tagged 0 stayed where the potentials put them, and those tagged 2 moved as one body. The undoped stacks' and crystalline oxides' values were calculated beforehand in our DFT code, with the same PAW files. A threshold shift is the vacuum step of a blank, which is the same stack with a layer of HfO₂, less this stack's. The learned potential is poor for open 4f shells, so it melted La in place of Pm, and only the DFT relaxation tells the two apart. There Pm is trivalent, with its 4f electrons held in the core, so their levels are left out of the gap.", "check_against_measurements": "This method missed its check: for six elements, differences between mean shifts were 0.32 V off, where 0.25 was allowed and predicting no change gives 0.44. That supports a large change's direction, and not its size. The other quantities are unchecked. No measured shift was compared for Pm. Measured with Ti alone, in other stacks: about +0.25 V for 1 nm of its oxide (Maeng et al., Applied Physics Letters 96, 082905, 2010).", "limits": "There is no silicon channel, gate metal or fixed charge, and the layer was put at the interface by hand. The potentials have no explicit long-range electrostatics. PET-MAD's energies favour large dipoles more than r²SCAN's do, so it probably exaggerates differences between layers. The slab's free faces can set its gap. The melt's height is fixed by an assumed volume for each oxide, which the added thickness mostly repeats.", "note": "This is one small glass. Its step scatters from glass to glass by 0.6 to 1.2 V, depending on the layer, so only the mean of many is a prediction. A state's shares are as our DFT code divides it among the atoms, and another division would give other shares.", "caution": "Some of these results are doubtful; see the notes after them.", "zero_of_the_shifts": "The blank only adds HfO₂ to HfO₂, which should shift nothing, yet its vacuum step lies 0.26 ± 0.05 V from that of the stack with no layer, for an unknown cause. So the zero of these shifts is unsure by about that much, and those from the blank were mostly more negative than the measured ones. This layer's mean shift is negative from the blank and positive from the stack with no layer, so the calculation doesn't show which way it moves a threshold.", "threshold_shift_of_all_cells_V": {"mean": -0.133, "standard_error": 0.073, "cells": 127, "mean_from_the_stack_with_no_layer": 0.135}, "r2SCAN": {"vacuum_step_hafnia_less_silica_eV": -1.079, "slab_gap_eV": 3.19, "highest_filled_state_shares": {"Si": 0.0, "O": 0.95, "Hf": 0.04, "Ti": 0.01, "Pm": 0.0}, "lowest_empty_state_shares": {"Si": 0.0, "O": 0.19, "Hf": 0.05, "Ti": 0.75, "Pm": 0.0}, "threshold_shift_V": -1.063, "largest_force_left_eV_per_angstrom": 0.04, "dopants": {"Pm": {"effective_coordination_number": 5.14, "oxygen_bond_angstrom": 2.382, "share_of_its_oxygens_on_Si": 0.3, "share_of_its_oxygens_on_Hf": 0.7}, "Ti": {"effective_coordination_number": 4.73, "oxygen_bond_angstrom": 1.893, "share_of_its_oxygens_on_Si": 0.3, "share_of_its_oxygens_on_Hf": 0.77}}, "Si_O_Si_bridges": 41, "oxygens_on_one_Si": 14, "O_O_bonds": 0}, "structure_from_the_learned_potentials": {"cell_angstrom": [10.5, 10.5, 29.0], "elements": "Si Si O O O Si O Si Si O O Si O O Si O O O O O O Si O O Si Si Si Si O O O Si O O O O Si O Si O O O O O Si O O O Si O O Si O Si O O Si O O O Si O Si O O O O O Si O Si O Hf O Hf O O O O O O O O O Hf Hf Hf Hf O O O O O O O Hf Hf Hf O O O O O Hf Hf O O O O Hf O Hf O O O Hf O Hf Hf O Hf O O Hf O O O O Hf Hf Hf O Hf O O O O O Hf O Hf O O O O O Ti O O O O O Pm O O O O Ti O O Pm Ti Ti Ti O O Ti", "tags": "11010011101110000100101101000010011000100000001101111100010111110011101111111111112121212122211211222122222122221212212212121221212111212111122211111111111111111111111", "positions_angstrom": [[9.78, 4.677, 11.93], [5.83, 7.624, 9.491], [6.332, 1.3, 5.125], [3.087, 5.192, 10.24], [5.314, 8.679, 8.333], [4.929, 1.329, 5.979], [4.35, 1.215, 12.126], [7.332, 3.844, 10.316], [2.239, 3.86, 14.997], [9.841, 3.925, 6.852], [5.799, 4.414, 10.229], [4.249, 0.253, 13.445], [1.91, 1.449, 10.781], [1.359, 10.039, 5.372], [8.41, 9.022, 7.319], [3.289, 8.158, 5.552], [5.456, 6.79, 6.348], [8.284, 4.728, 11.297], [3.045, 9.826, 7.565], [9.927, 9.384, 6.89], [4.386, 7.251, 10.112], [8.284, 3.799, 7.314], [3.986, 2.641, 9.98], [4.015, 2.413, 18.475], [10.483, 0.13, 6.017], [9.17, 10.009, 15.105], [7.74, 1.018, 5.9], [6.879, 6.454, 7.043], [4.402, 2.863, 6.059], [0.426, 1.409, 6.887], [9.813, 1.257, 10.421], [3.821, 6.833, 6.331], [3.861, 0.31, 5.289], [3.69, 10.388, 17.973], [0.241, 3.5, 11.387], [8.003, 7.577, 6.714], [0.567, 2.962, 7.278], [3.082, 6.84, 7.81], [0.565, 2.279, 10.362], [7.867, 2.301, 6.886], [8.279, 9.181, 8.911], [9.19, 0.723, 5.146], [6.716, 6.516, 8.662], [3.444, 5.372, 5.705], [4.472, 10.071, 8.338], [1.948, 3.514, 6.704], [3.7, 3.724, 14.306], [4.068, 0.036, 9.836], [2.856, 9.693, 5.934], [9.585, 4.601, 13.542], [7.367, 2.298, 10.815], [3.004, 6.656, 9.45], [6.84, 8.072, 10.686], [8.508, 1.275, 11.4], [8.104, 3.951, 8.906], [0.556, 2.949, 8.896], [3.469, 4.04, 6.654], [1.414, 8.174, 12.301], [7.447, 10.14, 6.681], [9.703, 1.013, 15.43], [4.26, 4.177, 9.714], [7.682, 7.398, 14.425], [0.555, 7.481, 11.135], [0.082, 6.063, 11.752], [3.98, 4.497, 8.159], [5.157, 0.792, 7.512], [9.655, 8.252, 10.855], [7.955, 10.253, 11.358], [3.543, 1.298, 10.723], [7.414, 4.981, 6.618], [8.226, 8.924, 10.489], [7.62, 10.179, 14.692], [7.389, 6.516, 19.701], [5.75, 7.696, 20.211], [7.511, 1.333, 19.78], [4.062, 5.004, 18.142], [9.337, 9.014, 16.359], [5.651, 5.498, 15.518], [9.132, 5.325, 19.649], [0.605, 2.286, 18.129], [2.354, 5.334, 20.048], [9.443, 2.556, 20.128], [2.311, 9.526, 23.866], [5.358, 2.936, 16.595], [2.308, 2.842, 22.341], [3.78, 1.377, 16.612], [5.808, 8.091, 22.346], [7.212, 6.628, 16.407], [4.059, 6.688, 21.86], [5.77, 2.593, 20.224], [9.31, 9.522, 23.871], [7.558, 9.21, 22.054], [2.308, 1.466, 23.813], [9.341, 7.809, 20.187], [2.451, 3.166, 16.531], [4.061, 0.177, 23.438], [9.522, 8.854, 18.38], [9.367, 3.754, 18.336], [2.309, 6.716, 23.816], [0.559, 9.209, 22.05], [0.562, 6.688, 21.859], [5.73, 5.151, 20.024], [0.559, 3.959, 22.048], [5.809, 2.843, 22.341], [7.56, 0.175, 23.439], [2.307, 4.274, 23.867], [7.557, 6.69, 21.86], [2.122, 2.565, 20.221], [4.058, 1.438, 21.857], [7.559, 5.426, 23.439], [0.561, 1.438, 21.855], [9.309, 2.842, 22.34], [0.66, 4.835, 18.268], [5.81, 4.271, 23.87], [1.952, 0.685, 16.04], [4.059, 5.426, 23.442], [7.56, 1.438, 21.856], [8.963, 2.906, 14.459], [0.56, 5.425, 23.438], [9.31, 6.713, 23.814], [0.594, 1.075, 19.77], [4.059, 3.96, 22.053], [3.546, 7.709, 18.113], [9.309, 8.092, 22.345], [0.767, 10.082, 18.325], [4.062, 9.212, 22.049], [9.309, 1.462, 23.809], [10.117, 9.357, 13.952], [2.31, 8.092, 22.344], [4.073, 6.513, 19.731], [0.56, 0.177, 23.437], [6.005, 0.094, 19.58], [2.373, 3.83, 18.662], [7.469, 2.789, 18.381], [5.808, 9.52, 23.875], [1.002, 2.88, 14.561], [9.31, 4.272, 23.868], [2.316, 7.875, 20.247], [4.239, 0.927, 19.805], [7.73, 7.749, 18.098], [0.518, 6.325, 19.74], [5.81, 1.46, 23.808], [7.56, 3.96, 22.051], [5.806, 6.711, 23.816], [7.061, 3.272, 14.347], [1.919, 8.132, 15.087], [6.491, 8.776, 14.428], [6.925, 5.265, 17.953], [9.093, 0.088, 19.393], [2.405, 10.454, 20.121], [5.1, 9.366, 13.322], [0.696, 7.647, 18.246], [3.637, 6.817, 16.051], [1.828, 5.4, 15.152], [9.029, 5.917, 16.339], [4.653, 0.966, 14.846], [8.958, 1.719, 12.864], [5.465, 3.749, 15.036], [5.715, 8.164, 15.929], [1.574, 7.31, 9.879], [10.258, 6.691, 14.796], [5.729, 3.867, 18.646], [0.698, 1.919, 16.221], [2.308, 9.078, 18.757], [2.647, 10.493, 13.444], [9.564, 3.288, 16.366], [1.467, 9.219, 13.78]]}, "structure_after_r2SCAN": {"cell_angstrom": [10.5, 10.5, 29.0], "elements": "Si Si O O O Si O Si Si O O Si O O Si O O O O O O Si O O Si Si Si Si O O O Si O O O O Si O Si O O O O O Si O O O Si O O Si O Si O O Si O O O Si O Si O O O O O Si O Si O Hf O Hf O O O O O O O O O Hf Hf Hf Hf O O O O O O O Hf Hf Hf O O O O O Hf Hf O O O O Hf O Hf O O O Hf O Hf Hf O Hf O O Hf O O O O Hf Hf Hf O Hf O O O O O Hf O Hf O O O O O Ti O O O O O Pm O O O O Ti O O Pm Ti Ti Ti O O Ti", "tags": "11010011101110000100101101000010011000100000001101111100010111110011101111111111112121212122211211222122222122221212212212121221212111212111122211111111111111111111111", "positions_angstrom": [[9.674, 4.581, 11.986], [5.802, 7.605, 9.484], [6.332, 1.3, 5.125], [3.058, 5.163, 10.237], [5.314, 8.679, 8.333], [4.929, 1.329, 5.979], [4.109, 1.103, 12.203], [7.271, 3.771, 10.273], [1.764, 3.698, 15.101], [9.841, 3.925, 6.852], [5.761, 4.382, 10.2], [3.91, 0.108, 13.486], [1.824, 1.39, 10.727], [1.359, 10.039, 5.372], [8.41, 9.022, 7.319], [3.289, 8.158, 5.552], [5.456, 6.79, 6.348], [8.195, 4.587, 11.324], [3.045, 9.826, 7.565], [9.927, 9.384, 6.89], [4.358, 7.227, 10.1], [8.284, 3.799, 7.314], [3.935, 2.616, 10.041], [3.533, 2.218, 18.517], [10.483, 0.13, 6.017], [8.769, 9.784, 15.127], [7.74, 1.018, 5.9], [6.879, 6.454, 7.043], [4.402, 2.863, 6.059], [0.426, 1.409, 6.887], [9.724, 1.263, 10.397], [3.821, 6.833, 6.331], [3.861, 0.31, 5.289], [3.12, 10.221, 18.016], [0.179, 3.434, 11.445], [8.003, 7.577, 6.714], [0.567, 2.962, 7.278], [3.082, 6.84, 7.81], [0.496, 2.259, 10.357], [7.867, 2.301, 6.886], [8.279, 9.181, 8.911], [9.19, 0.723, 5.146], [6.716, 6.516, 8.662], [3.444, 5.372, 5.705], [4.472, 10.071, 8.338], [1.948, 3.514, 6.704], [3.211, 3.517, 14.397], [4.05, 0.031, 9.834], [2.856, 9.693, 5.934], [9.36, 4.551, 13.592], [7.241, 2.195, 10.671], [2.974, 6.627, 9.453], [6.8, 8.044, 10.684], [8.395, 1.24, 11.34], [8.104, 3.951, 8.906], [0.556, 2.949, 8.896], [3.469, 4.04, 6.654], [1.244, 8.088, 12.374], [7.447, 10.14, 6.681], [9.288, 0.81, 15.357], [4.22, 4.139, 9.717], [7.289, 7.174, 14.464], [0.476, 7.372, 11.163], [-0.029, 5.965, 11.782], [3.98, 4.497, 8.159], [5.157, 0.792, 7.512], [9.593, 8.141, 10.822], [7.944, 10.191, 11.357], [3.452, 1.252, 10.731], [7.414, 4.981, 6.618], [8.196, 8.87, 10.478], [7.226, 9.939, 14.682], [6.851, 6.23, 19.733], [5.204, 7.384, 20.267], [6.941, 1.027, 19.846], [3.49, 4.819, 18.155], [8.881, 8.838, 16.427], [5.146, 5.296, 15.536], [8.57, 5.018, 19.708], [0.074, 1.999, 18.184], [1.819, 5.038, 20.127], [8.9, 2.243, 20.19], [1.749, 9.179, 23.931], [4.877, 2.776, 16.642], [1.746, 2.495, 22.406], [3.293, 1.183, 16.644], [5.246, 7.744, 22.411], [6.781, 6.361, 16.416], [3.497, 6.34, 21.925], [5.218, 2.289, 20.297], [8.748, 9.175, 23.936], [6.996, 8.862, 22.119], [1.746, 1.119, 23.878], [8.778, 7.498, 20.243], [1.94, 2.949, 16.611], [3.499, -0.17, 23.503], [8.982, 8.576, 18.44], [8.831, 3.449, 18.416], [1.747, 6.369, 23.881], [-0.003, 8.862, 22.116], [-0.0, 6.342, 21.924], [5.185, 4.851, 20.034], [-0.003, 3.612, 22.113], [5.247, 2.496, 22.406], [6.998, -0.172, 23.504], [1.744, 3.927, 23.932], [6.995, 6.342, 21.925], [1.617, 2.236, 20.26], [3.496, 1.091, 21.922], [6.997, 5.079, 23.504], [-0.001, 1.09, 21.92], [8.747, 2.495, 22.405], [0.112, 4.541, 18.369], [5.248, 3.924, 23.935], [1.476, 0.487, 16.034], [3.496, 5.079, 23.507], [6.998, 1.091, 21.921], [8.602, 2.837, 14.468], [-0.002, 5.078, 23.504], [8.747, 6.366, 23.879], [0.043, 0.787, 19.827], [3.497, 3.613, 22.118], [3.031, 7.499, 18.182], [8.747, 7.745, 22.41], [0.23, 9.811, 18.394], [3.5, 8.865, 22.114], [8.747, 1.115, 23.874], [9.77, 9.039, 14.06], [1.748, 7.745, 22.409], [3.516, 6.246, 19.78], [-0.002, -0.17, 23.502], [5.424, -0.181, 19.62], [1.851, 3.583, 18.736], [6.915, 2.515, 18.462], [5.246, 9.173, 23.94], [0.503, 2.755, 14.65], [8.748, 3.925, 23.933], [1.759, 7.562, 20.306], [3.673, 0.692, 19.848], [7.226, 7.465, 18.12], [-0.039, 6.033, 19.804], [5.248, 1.113, 23.873], [6.998, 3.613, 22.116], [5.244, 6.364, 23.881], [6.679, 3.181, 14.392], [1.606, 7.926, 15.159], [6.079, 8.538, 14.455], [6.418, 5.005, 17.963], [8.537, -0.21, 19.463], [1.865, 10.142, 20.199], [4.74, 9.216, 13.331], [0.143, 7.366, 18.322], [3.23, 6.58, 16.171], [1.394, 5.247, 15.312], [8.609, 5.702, 16.348], [4.262, 0.792, 14.922], [8.709, 1.758, 12.815], [5.02, 3.551, 15.062], [5.273, 7.921, 15.945], [1.535, 7.236, 9.928], [9.88, 6.55, 14.876], [5.214, 3.583, 18.666], [0.205, 1.708, 16.275], [1.765, 8.816, 18.836], [2.306, 10.367, 13.482], [9.032, 3.013, 16.443], [1.16, 9.068, 13.893]]}, "notes_on_the_results": {"known_limit": "Where our DFT code holds a lanthanide's 4f shell in the core, it uses pslibrary's PAW files with an added f projector. That projector was set by agreement with VASP, so a repeat in VASP isn't wholly independent. "}, "run_times": ["melt and quench of 2 cells with the learned potential PET-MAD, 64 runs (167 atoms): 2,032 to 8,424 s each on 4 vCPUs (AMD EPYC, Intel Xeon).", "r²SCAN relaxation in our DFT code, 128 runs (167 atoms): 123 to 1,285 s each on 16 vCPUs (AMD EPYC, Intel Xeon).", "HSE06 single point in our DFT code, 4 runs (167 atoms): 502 to 1,219 s each on 16 vCPUs (AMD EPYC, Intel Xeon)."]}